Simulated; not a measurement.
{"formula": "Y2MgRu", "space_group": "P4/mmm", "property": "Mössbauer parameters", "of": {"nucleus": "99Ru"}, "method": {"name": "r²SCAN", "program": "dft", "known_error": "In our tests its isomer shifts missed 11 measured ones by 0.06 mm/s on average, of a range of 1.9."}, "notes": ["The parameters are for atoms at rest. Velocities are for the γ ray of 89.4 keV. The coupling is eQVzz, for the excited level's tabulated quadrupole moment Q of +231 mb (Stone, IAEA, INDC(NDS)-0833, 2021).", "The isomer shift is against Ru metal, from the density at the nucleus by a straight line that is fitted to the measured shifts of 11 sites. Four of those are complex ions, which we calculated in salts of our own choice. We haven't compared this nucleus's calculated couplings with measured ones."], "values": {"sites": {"Ru": {"isomer_shift_mm_per_s": -0.07, "quadrupole_coupling_mm_per_s": 0.29, "Vzz_1e21_V_per_m2": 3.8, "asymmetry": 0, "Vzz_axis": "along c"}}}, "structure": {"cell": {"a": 3.44, "c": 8.188}, "sites": [["Y", "2g", 0, 0, 0.3], ["Mg", "1c", 0.5, 0.5, 0], ["Ru", "1d", 0.5, 0.5, 0.5]], "relaxed_in": "r²SCAN", "starting_structure": "a calculated one from the Open Quantum Materials Database"}, "ground_state": {"method": "r²SCAN", "program": "dft", "energy_above_hull_meV_per_atom": 0, "magnetic_order": "none"}, "notes_on_the_results": {"notes": ["By Löwdin's projections, Ru's d orbitals hold 7.52 electrons, and dxy + dx²−y² − (dxz + dyz)/2 − dz² is −0.11, with z along the axis of Vzz. These counts move charge from anions to cations, so they compare only between sites with like neighbours, and to about 0.03 electron. A positive imbalance makes Vzz more positive, but uneven p orbitals, which aren't counted, often outweigh it."]}, "run_times": {"this_property": ["r²SCAN single point with electric field gradients (4 atoms, 10,368 k-points): 14 s on 16 vCPUs (AMD EPYC).", "r²SCAN single point with electric field gradients (4 atoms, 4,046 k-points): 19 s on 4 vCPUs (AMD EPYC).", "r²SCAN single point (4 atoms, 2,250 k-points): 20 s on 4 vCPUs (AMD EPYC).", "Together these used 6.3 vCPU-minutes."]}}